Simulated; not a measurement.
{"formula": "NaNd2RuO6", "space_group": "P2_1/c", "property": "magnetic ground state among collinear orders", "method": {"name": "r²SCAN", "program": "our DFT code", "known_error": "On insulators without a U in our tests, it told rightly whether a magnet has a net moment or is an antiferromagnet in 124 of 135, missed measured ordered moments by 0.4 μB on average, and gave an order to 9 of 22 that really have none. Its competing phases and elements may have used one too. Put on one zero, their energies agreed within 0.13 meV per atom in nine of ten, but about one magnetic run in fifty ended in another state."}, "notes": ["The moments are spins alone, and a site's is that within a sphere whose radius is about 0.4 of its atom's shortest bond. That holds only a third to three quarters of a 4d or 5d ion's spin.", "A label such as O1 counts that element's sites, in the structure's order.", "Nd is calculated as trivalent, with its 4f electrons held in the core, so their moment and levels are left out. Its PAW file is pslibrary's, regenerated with an added f projector that was set by agreement with VASP."], "caution": "Some of these results are doubtful; see the notes after them.", "structure": {"cell": {"a": 5.501, "b": 5.923, "c": 9.564, "beta": 124.15}, "sites": [["Na", "2a", 0, 0, 0], ["Nd", "4e", 0.2266, 0.0725, 0.7472], ["Ru", "2d", 0.5, 0, 0.5], ["O", "4e", 0.1579, 0.1733, 0.4493], ["O", "4e", 0.2689, 0.7193, 0.4342], ["O", "4e", 0.3844, 0.0463, 0.2686]], "relaxed_in": "r²SCAN", "starting_structure": "a measured one from the Crystallography Open Database"}, "values": {"magnetic_order_without_4f_moments": "antiferromagnetic", "kind_of_order_is_decided_in_this_method": true, "net_moment_without_4f_moments_μB_per_formula_unit": 0.0, "site_moments_without_4f_moments_μB": {"Ru": [1.59, -1.59], "O1": [0.13, -0.13], "O2": [0.11, -0.11], "O3": [0.11, -0.11]}, "list_of_orders": [{"order": "the ground state's order (spins opposed in none of the Ru–Ru pairs at 5.50 Å, all at 5.62 Å and none at 5.92 Å)", "energy_meV_per_magnetic_atom": -10.4}, {"order": "spins opposed in none of the Ru–Ru pairs at 5.50 Å, half at 5.62 Å and all at 5.92 Å", "energy_meV_per_magnetic_atom": -9.8}, {"order": "spins opposed in all of the Ru–Ru pairs at 5.50 Å, half at 5.62 Å and all at 5.92 Å", "energy_meV_per_magnetic_atom": -9.7}, {"order": "spins opposed in all of the Ru–Ru pairs at 5.50 Å, none at 5.62 Å and none at 5.92 Å", "energy_meV_per_magnetic_atom": -6.2}, {"order": "parallel spins", "energy_meV_per_magnetic_atom": 0}]}, "measured": ["The measured magnetic order of its Nd atoms is ferromagnetic, canted, with the Ru moments in type I antiferromagnetic order, at 4 K, by neutron diffraction, on a powder (Aczel et al., arXiv:1304.6687, 2013). The calculation holds the 4f electrons of Nd in the core, and so leaves out their moments.", "The measured ordered moment of its Nd atoms is 2.31 μB, at 4 K, by neutron diffraction, on a powder (Aczel et al., arXiv:1304.6687, 2013). The calculation holds the 4f electrons of Nd in the core, and so leaves out their moments.", "The measured ordered moment of its Ru atoms is 1.62 μB, at 4 K, by neutron diffraction, on a powder (Aczel et al., arXiv:1304.6687, 2013).", "A real order can be non-collinear, or repeat over a longer distance than any of the few arrangements that are calculated.", "An ordered moment that is measured by neutrons includes the orbital part, and in an antiferromagnet is lowered by zero-point fluctuations of the spins, while a calculated one is the spin within a sphere."], "ground_state": {"method": "r²SCAN", "program": "our DFT code", "energy_above_hull_meV_per_atom": 0}, "notes_on_the_results": {"notes": ["By their coarse meshes of k-points, the list's energies can be several meV off.", "Spins are parallel out to 5.50 Å, and opposed in all of the Ru–Ru pairs at 5.62 Å and in all at 5.69 Å. The spins form alternating (001) layers, 4.0 Å apart.", "This is the lowest state found from nine collinear starts. The list's distances and energies, per Ru, are from rougher runs with fewer k-points, on the structure relaxed from parallel spins. With the full k-points, and relaxed only where that promised a gain, this state lies 10.3 meV per Ru below parallel spins. Relaxing this order promised next to no gain, so its structure is the one to which the parallel start relaxed. The list leaves out further states, from −5.6 up.", "Without a U, the gap in r²SCAN of a compound with moments on an open d shell can be several times too narrow.", "The ground state leaves out spin–orbit coupling, which is strong on Ru, and can change or remove the moments, and with them the order and any gap."]}}